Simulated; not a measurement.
{"formula": "KTlReCl6", "space_group": "P-31c", "property": "relaxed structure and formation energy", "method": {"name": "r²SCAN+rVV10", "program": "our DFT code"}, "notes": ["The values with spin–orbit coupling rest on a further run, with no atom moved and the spins started along c. All the others leave it out. In our tests on six compounds, our DFT code and VASP differed by 0.01 eV per atom on average in the coupling's effect on the formation energy.", "The hull is built from a list of measured and predicted phases of these elements, in the same method. Most of those were relaxed by a learned potential and then loosely by DFT, which in a few left the potential's cell as it was.", "In our tests the cohesive energies of 22 transition metals missed by 0.4 eV per atom on average, and a compound carries its elements' errors in proportion.", "Without spin–orbit coupling, which lowers free atoms of Tl, Pb, Bi and Po, the cohesive energy is too high.", "The formation energy is relative to bcc K, hcp Tl, hcp Re and Cl₂ molecules.", "Our list of phases has no other structure of this formula, so none was compared.", "Without a U, the gap in r²SCAN+rVV10 of a compound with moments on an open d shell can be several times too narrow.", "With spin–orbit coupling a gap in r²SCAN+rVV10 is usually too narrow, so it needn't be nearer the real one than the gap without.", "The magnetic orders were compared without spin–orbit coupling, which is strong on Re, and can change which is lowest.", "r²SCAN+rVV10 can choose the wrong magnetic order, or give one to a crystal that really has none."], "values": {"formation_energy_eV_per_atom": -1.306, "energy_above_hull_meV_per_atom": 91, "cohesive_energy_eV_per_atom": 3.43, "band_gap_eV": 1.95, "gap_is_direct": false, "least_direct_gap_eV": 2.0, "density_g_per_cm3": 3.96, "volume_Å3_per_atom": 29.95, "magnetic_order": "antiferromagnetic", "kind_of_order_is_decided_in_this_method": true, "net_moment_μB_per_formula_unit": 0.0, "formation_energy_with_spin_orbit_eV_per_atom": -1.278, "band_gap_with_spin_orbit_eV": 1.63, "dimensions_of_bonding": 3, "is_polar": false, "nearest_neighbours_Å": {"Re–Cl": 2.36, "K–Cl": 3.11, "Tl–Cl": 3.15}, "neighbours": {"K": "6 Cl at 3.11 Å", "Tl": "6 Cl at 3.15 Å [TlCl₆ octahedron, angles 79 to 101°]", "Re": "6 Cl at 2.36 Å [ReCl₆ octahedron]", "Cl": "1 Re at 2.36 Å, 1 K at 3.11 Å and 1 Tl at 3.15 Å"}, "lowest_mixture_of_other_formulas": [{"formula": "K2ReCl6", "space_group": "Fm-3m", "share_of_atoms": 0.5, "formation_energy_eV_per_atom": -1.634, "structure_is_from": "the Materials Project"}, {"formula": "Tl2ReCl6", "space_group": "Fm-3m", "share_of_atoms": 0.5, "formation_energy_eV_per_atom": -1.159, "structure_is_from": "Alexandria"}], "energy_above_that_mixture_meV_per_atom": 91}, "structure": {"cell": {"a": 7.453, "c": 11.207}, "sites": [["K", "2c", "1/3", "2/3", 0.25], ["Tl", "2b", 0, 0, 0], ["Re", "2d", "2/3", "1/3", 0.25], ["Cl", "12i", 0.0738, 0.4083, 0.6281]], "relaxed_in": "r²SCAN+rVV10", "before_relaxation": {"source": "a calculated one from the Alexandria database", "space_group": "P-31c", "cell": {"a": 7.533, "c": 12.018}, "sites": [["K", "2c", "1/3", "2/3", 0.25], ["Tl", "2b", 0, 0, 0], ["Re", "2d", "2/3", "1/3", 0.25], ["Cl", "12i", 0.0755, 0.4097, 0.635]]}}, "notes_on_the_results": {"notes": ["DFT reaches this structure both by itself and after a learned potential has taken the relaxation's first steps. No distortion of lower symmetry was looked for, except any that an order of spins or orbitals brings, so the crystal may be unstable against one.", "Through its 6 Cl, Tl shares corners with 6 Re. Through its 6 Cl, Re shares corners with 6 Tl. That count leaves out K.", "The band gap is indirect, from a point near k = (0.33, 0.33, 0.17) to Γ. The least direct gap lies at L. Here k is in the reciprocal axes of the conventional cell."], "on_the_method": {"known_error": "On compounds with a large volume per atom in our tests, it missed measured formation enthalpies by 0.06 eV per atom and volumes by 1.7% on average. Its competing phases and elements may have used any of our builds. Put on one zero, their energies agreed within 0.13 meV per atom in nine of ten, but about one magnetic run in fifty ended in another state."}}, "run_times": {"relaxation_and_ground_state": ["The learned potential PET-MAD, first guess at the structure, which DFT may not use (18 atoms): 12 s on 4 vCPUs (AMD EPYC).", "Our DFT code, r²SCAN+rVV10 single point, 6 runs (18 atoms): from 12 s (18 k-points, light settings) to 32 s (18 k-points, spin-polarised) on 4 vCPUs (Intel Xeon), summing to 2.4 min.", "Our DFT code, r²SCAN+rVV10 single point, 4 runs (36 atoms, spin-polarised, light settings): from 11 s to 19 s (both of those: 16 k-points) on 16 vCPUs (Intel Xeon), summing to 62 s.", "Our DFT code, r²SCAN+rVV10 relaxation, 4 runs (18 atoms, spin-polarised): from 9 s (81 k-points, 2 steps) to 30 s (3×3×3 k-mesh, 7 steps) on 16 vCPUs, summing to 64 s.", "Our DFT code, r²SCAN+rVV10 single point with band energies, 3 runs (18 atoms, spin-polarised): from 22 s (18 k-points, bands at 10 k-points) to 41 s (81 k-points, bands at 25 k-points) on 16 vCPUs (Intel Xeon), summing to 93 s.", "Our DFT code, r²SCAN+rVV10+SOC single point with band energies, 2 runs (18 atoms, 18 k-points): 34 s (bands at 10 k-points) and 37 s (with a search for the band edges over many further k-points) on 16 vCPUs (Intel Xeon).", "Together these used 88 vCPU-minutes."]}}